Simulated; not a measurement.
{"property": "capture of carriers at a defect's level", "host": "monoclinic ZrO₂", "formula": "ZrO2", "space_group": "P2_1/c", "defect": "Ni on a site of Zr", "symbol": "Ni_Zr", "level": "(0/-1)", "series": ["Capture at the levels of Ni_Zr in monoclinic ZrO₂", "Capture at the (0/-1) level of Ni_Zr in monoclinic ZrO₂, alone and with a neighbouring defect", "Capture at the (0/-1) level of defects on a site of Zr in monoclinic ZrO₂", "Capture at the (0/-1) level of Ni on a cation's site, in several hosts"], "method": "Every value is calculated by DFT, and not measured, in our plane-wave PAW DFT code. Each is under its method's name: the screened hybrid HSE06; DD-r²SCAN, which is r²SCAN with a share of 1/ε∞ = 0.206 of unscreened exact exchange; the middle-range hybrid HISS; or plain r²SCAN, whose gap is too narrow. The cell has 144 sites, on r²SCAN's lattice, with one mean-value k-point and smooth cutoffs centred on 510 eV (HSE06 and HISS) and 540 eV (DD-r²SCAN and r²SCAN). Each charge's start came from a search of many sites, shapes and spins in r²SCAN and HSE06. HSE06 relaxed those starts. To find two states that a downhill path joins, one charge's structure is then given the other charge and relaxed. Each method relaxed both states at those spins, and followed each along the line through the minima, with closed shells kept unpolarised. Lower electronic states were searched for at both minima's structures, and not at the other points. The points take a looser SCF tolerance than the default, which moved a test's energy by under 0.2 meV. Where the carrier leaves its orbital on the defect, the difference of the two curves is extended as a straight line. Levels have Kumagai and Oba's correction (Phys. Rev. B 89, 195205), and count from that method's own band edges. The ions beyond the cell are added, as a second vibration that a point charge displaces, to the relaxation energies, Huang–Rhys factors, light, barriers and cross-sections. Cross-sections follow Alkauskas, Yan and Van de Walle (Phys. Rev. B 90, 075202), on each method's anharmonic curves. All take HSE06's electron–phonon coupling with the bands within 26 meV of the edge, uncorrected for the cell's charge, and a point charge's Sommerfeld factor at HSE06's harmonic mean mass. That analysis is by our own code. There is no spin–orbit coupling, dispersion term, vibrational entropy or narrowing of the gap by vibrations.", "lab_check": {"result": "This kind missed most of the marks that were set before it was compared with measurements. Only its levels passed. The figures are HSE06's, mostly for Si, Ge and GaN, and no gate oxide or silicon nitride was checked.", "levels": "Passed in HSE06 and DD-r²SCAN, and missed in the other two. 55 of 57 were found, and missed by 0.13 eV on average (10% of the gap), and by up to 0.67. DD-r²SCAN's missed by 0.13, HISS's by 0.18 and r²SCAN's by 0.28. Differences within a host missed by 0.14 eV, which is 90% of their mean size, though those over 0.2 eV had the right sign in 93% of pairs. The only three in oxides (Ga₂O₃ and ZnO) were all about 0.4 eV too shallow (34 to 71% of their depth). HSE06's gaps of GaN and AlN are 8% too narrow, and the other hybrids' 5 to 16% too wide. Oxides' gaps may be further off.", "relaxation_energies": "Missed. 20 were too large by 0.17 eV on average (53% of the measured mean), as an offset and not a factor, and the other hybrids' were larger still. In GaN about 0.07 eV of that comes from how the measured ones are defined. Changes within a host were good to 28%, and those over 0.1 eV had the right sign in 96% of pairs. Ten phonon energies were 37% too low, largely as they leave out the ions beyond the cell.", "light": "Missed. All 16 energies were too low, by 0.45 eV on average (17%; DD-r²SCAN's missed by 12% and HISS's by 11%) and by up to 1.3 in ZnO, though changes over 0.2 eV within a host all had the right sign. Ten widths in GaN were within 11% on average, but their order was unreliable.", "cross_sections": "Missed badly. 30 of 44 got a value. The 16 that release under three times their relaxation energy were off by a median factor of 10, and by up to 10⁵. The other 14 were off by a median factor of about 6,000, and by up to 10¹⁰ or more, nearly all too low, as were all 7 at attractive centres.", "barriers": "Missed. The cross-sections' own had a value for only 11, which missed by 0.02 eV on average, or as much as their size. Of the 16 classical barriers on the curves, 8 were under 0.1 eV, and the rest were 0.12 to 2.3 eV. So a high barrier or a small cross-section here doesn't show that the real capture is slow."}, "known_error": "A random sample, of 69 levels of 25 defects, was repeated in HSE06 in a cell about twice as large, at one k-point. In gaps over 2 eV the levels moved by 0.3% of the gap on average, the relaxation energies by 1.5% of their mean and the barriers by 5% of theirs. In narrower gaps those were 1.3%, 7% and 27%, the last mostly in a few cases. Cross-sections typically moved under twofold, but at worst by over 10⁵ (in Ge). By the later, fuller set of those repeats, about one in nine distances between the minima, and one in seven Huang–Rhys factors, moved by 10% or more. Searching 26 crossings in all coordinates changed their barriers by about 20% of their mean, and lowered 5 by over 0.1 eV. In a small cell, VASP's HSE06 repeated 172 sums of the two relaxation energies to 0.3% of their mean in the wider gaps, and to 0.5% in the narrower. In one more it ended in another electronic state, and was 55% higher. A barrier that rests on an extended curve is rough. Searching 47 defects again, with three times the random moves, found a state that was over 0.1 eV lower at 5 of their 154 stable charges (3%), all in oxides.", "definitions": "Q is the mass-weighted distance along the straight line from the higher charge's minimum (x = 0) to the lower's (x = 1). A charge's relaxation energy is its energy at the other's structure above its own minimum. Its phonon energy is from the cell's curvature along Q about that minimum, and its Huang–Rhys factor counts the phonons in its relaxation. A barrier on the curves is the least classical energy at which the two states meet, with the carrier at its band's edge. Tunnelling or a crossing off the line can make a real activation energy far lower, and a repulsive centre's field adds to it. Marcus's is (released − λ)²/4λ, for the mean relaxation energy λ, where the two are within twofold. A capture is inverted if it releases more than the final charge's relaxation energy. Light's energies are vertical ones, between the level and that band's edge. They're given where they lie in the gap and both charges keep the carrier on the defect, and don't show that it glows. A width is at half height, for a Gaussian. It takes one vibration along the line for all those in the cell, and so is narrower than they would give wherever soft and stiff ones both take part. A cross-section is for direct capture by many phonons alone, into one final structure, and is the coefficient over √(3kT/m), with the density-of-states mass. It leaves out capture through excited or hydrogen-like states, other vibrations, Auger capture and light, so a real one can be far larger. The carrier is taken to be in its band, though many oxides trap holes by themselves. A host's atom between the sites, with an empty site beside it, has sometimes just swung aside by about 1 Å, with its bonds whole. A small v is a vacancy.", "notes_with_values_in_HSE06_unless_they_name_another_method": ["In this host HSE06 traps a hole with no defect, about 0.18 eV from its band's edge. So a defect binds one only by as much as its level is deeper than that.", "Some of these results are doubtful; see the notes after them."], "band_gap_eV": {"HSE06": 5.29, "DD-r²SCAN": 6.01, "HISS": 6.14, "r²SCAN": 4.15}, "level_above_valence_band_eV": {"HSE06": 1.05, "DD-r²SCAN": 1.49, "HISS": 1.65, "r²SCAN": 0.35}, "distance_between_the_minima_u½Å": {"HSE06": 2.69, "DD-r²SCAN": 2.71, "HISS": 2.8, "r²SCAN": 2.34}, "longest_move_of_an_atom_Å": {"HSE06": 0.19, "DD-r²SCAN": 0.19, "HISS": 0.19, "r²SCAN": 0.16}, "part_of_each_relaxation_energy_from_ions_beyond_the_cell_eV": 0.27, "states": [{"charge": 0, "net_spin_μB": 2, "structure_in_HSE06": "One Ni lies 0.39 Å from a 7-fold site of Zr, with 6 O at 1.86 to 2.19 Å.", "relaxation_is_a_rough_one_from_an_extended_curve_in": "HSE06, DD-r²SCAN and r²SCAN", "relaxation_energy_eV": {"HSE06": 1.25, "DD-r²SCAN": 1.37, "HISS": 1.51, "r²SCAN": 0.84}, "phonon_energy_meV": {"HSE06": 34, "DD-r²SCAN": 35, "HISS": 36, "r²SCAN": 32}, "Huang_Rhys_factor": {"HSE06": 32.0, "DD-r²SCAN": 35.0, "HISS": 38.0, "r²SCAN": 21.0}}, {"charge": -1, "net_spin_μB": 1, "structure_in_HSE06": "One Ni lies 0.35 Å from a 7-fold site of Zr, with 6 O at 1.85 to 2.19 Å.", "relaxation_energy_eV": {"HSE06": 1.34, "DD-r²SCAN": 1.4, "HISS": 1.47, "r²SCAN": 1.1}, "phonon_energy_meV": {"HSE06": 38, "DD-r²SCAN": 39, "HISS": 39, "r²SCAN": 39}, "Huang_Rhys_factor": {"HSE06": 31.0, "DD-r²SCAN": 32.0, "HISS": 34.0, "r²SCAN": 24.0}}], "electron_capture": {"reaction": "Ni_Zr(0) + e⁻ → Ni_Zr(-1)", "centre": "neutral", "energy_released_eV": {"HSE06": 4.24, "DD-r²SCAN": 4.52, "HISS": 4.49, "r²SCAN": 3.8}, "barrier_rests_on_an_extended_curve_in": "HSE06, DD-r²SCAN, HISS and r²SCAN", "Marcus's_barrier_eV": {"HSE06": 1.68, "DD-r²SCAN": 1.78, "HISS": 1.5, "r²SCAN": 2.07}, "emitted_light_eV": {"HSE06": 2.9, "DD-r²SCAN": 3.12, "HISS": 3.02, "r²SCAN": 2.7}, "its_width_at_0_K_eV": {"HSE06": 0.56, "DD-r²SCAN": 0.57, "HISS": 0.58, "r²SCAN": 0.54}, "absorbed_light_that_frees_the_carrier_eV": {"HISS": 6.0}, "doubts_on_the_cross_section": "In HSE06 the capture releases over three times its relaxation energy, where one vibration gives far too little, and other routes usually take over. The coupling along the line is very weak, as it is where symmetry forbids it, so other vibrations, or a band just past the edge, may carry the capture.", "direct_multiphonon_cross_section_at_300_K_cm²": {"HSE06": "under 1e-24", "DD-r²SCAN": "under 1e-24", "HISS": "under 1e-24", "r²SCAN": "under 1e-24"}, "in_HSE06": {"coupling_eV_per_u½Å": 0.0019, "coupling_taken_at": "Ni_Zr(0)", "Sommerfeld_factor_at_300_K": 1.0}}, "hole_capture": {"reaction": "Ni_Zr(-1) + h⁺ → Ni_Zr(0)", "centre": "attractive", "energy_released_eV": {"HSE06": 1.05, "DD-r²SCAN": 1.49, "HISS": 1.65, "r²SCAN": 0.35}, "barrier_rests_on_an_extended_curve_in": "HSE06, DD-r²SCAN, HISS and r²SCAN", "barrier_on_the_curves_eV": {"HSE06": 0.01, "DD-r²SCAN": 0.0, "HISS": 0.0, "r²SCAN": 0.08}, "Marcus's_barrier_eV": {"HSE06": 0.01, "DD-r²SCAN": 0.0, "HISS": 0.0, "r²SCAN": 0.1}, "emitted_light_eV": {"HISS": 0.14}, "absorbed_light_that_frees_the_carrier_eV": {"HSE06": 2.39, "DD-r²SCAN": 2.89, "HISS": 3.12, "r²SCAN": 1.45}, "doubts_on_the_cross_section": "A value over 1.3e-14 cm² passes what s-wave scattering allows at 300 K, so it only shows that the capture is very fast.", "direct_multiphonon_cross_section_at_300_K_cm²": {"HSE06": 2.6e-13, "DD-r²SCAN": 3.4e-13, "HISS": 3.4e-13, "r²SCAN": 1.8e-14}, "its_range_among_the_hybrids_in_decades": 0.1, "in_HSE06": {"coupling_eV_per_u½Å": 0.032, "coupling_taken_at": "Ni_Zr(0)", "Sommerfeld_factor_at_300_K": 13.0, "coefficient_at_300_K_cm³_per_s": 1.7e-06, "cross_section_cm²": {"150 K": 5.7e-13, "450 K": 1.6e-13}, "its_activation_energy_near_300_K_eV": -0.03}}, "agreement_between_methods": {"the_level_lies": {"in the gap's lower half": "HSE06, DD-r²SCAN, HISS and r²SCAN"}, "the_lower_barrier_on_the_curves_is": {"the hole's": "HSE06, DD-r²SCAN, HISS and r²SCAN"}, "the_electron's_capture_is": {"inverted": "HSE06, DD-r²SCAN, HISS and r²SCAN"}, "the_hole's_capture_is": {"not inverted": "HSE06 and r²SCAN", "inverted": "DD-r²SCAN and HISS"}, "range_of_λ_among_the_hybrids_as_percent_of_its_mean": 14}, "atoms_in_HSE06": {"orbital_that_takes_the_carrier": "By Löwdin's projections at x = 0.5 and one k-point, which can make like atoms differ, it has 74% on O6 (mostly p), and 3% on the half of the atoms that is furthest from the defect.", "bonds_and_near_distances_that_change_most_Å_from_0_to_-1": ["Zr2–O6 2.247 → 2.009", "O6–Zr1 2.278 → 2.092", "Zr2–O9 2.204 → 2.344", "Zr2–O11 2.100 → 2.240", "Zr1–O10 2.109 → 2.213", "O5–Ni1 2.110 → 2.186"], "columns": "atom | place at x = 0, in Å from the defect's middle | move to x = 1, in Å | moments at x = 0 and 1, in μB | Bader charges likewise", "nearest_atoms": ["Ni1 | 0.00 0.00 0.00 | -0.05 -0.07 0.02 | 1.01 1.01 | 1.53 1.53", "O1 | -0.71 -0.82 -1.51 | -0.01 0.00 -0.02 | -0.05 -0.06 | -1.18 -1.17", "O2 | -1.62 0.93 -0.01 | -0.02 -0.02 0.01 | -0.03 -0.04 | -1.21 -1.21", "O3 | 1.51 -1.19 -0.55 | -0.02 -0.02 -0.01 | -0.03 -0.04 | -1.29 -1.29", "O4 | 1.18 1.43 -0.97 | -0.01 -0.01 0.02 | 0.07 0.06 | -1.34 -1.34", "O5 | 0.74 1.14 1.61 | -0.01 0.01 0.04 | -0.01 -0.01 | -1.31 -1.32", "O6 | -1.10 -1.57 1.05 | 0.01 -0.11 0.02 | 0.90 0.06 | -0.76 -1.29", "Zr1 | -0.33 -2.38 3.03 | -0.04 0.07 -0.10 | 0.01 0.00 | 2.72 2.72", "O7 | -1.57 -0.88 3.66 | -0.02 0.01 0.07 | 0.04 0.00 | -1.32 -1.34", "Zr2 | -2.93 -2.84 0.75 | 0.17 0.09 0.02 | 0.01 0.01 | 2.72 2.71", "O8 | -1.63 -4.21 0.00 | -0.03 -0.10 0.01 | 0.03 0.00 | -1.33 -1.34", "O9 | -4.00 -3.87 -0.88 | 0.01 0.01 -0.02 | 0.00 0.00 | -1.39 -1.39", "O10 | 0.32 -3.87 4.38 | -0.01 0.02 -0.02 | 0.00 0.00 | -1.39 -1.39", "O11 | -4.43 -3.94 1.73 | 0.02 0.01 0.01 | 0.00 0.00 | -1.38 -1.40"]}, "curves_in_HSE06": {"columns": "x | Q in u½Å | the cell's energy in eV above its own minimum, of Ni_Zr(0) | of Ni_Zr(-1). Brackets mark a point that the curve leaves out, as one charge's electrons are changing their state there or before it, and a dash one that wasn't obtained.", "points": ["-1.62 | -4.38 | 2.603 | –", "-1.19 | -3.21 | 1.400 | –", "-0.78 | -2.09 | 0.597 | (2.766)", "-0.37 | -1.00 | 0.138 | 1.914", "0.00 | 0.00 | 0.000 | 1.069", "0.25 | 0.67 | 0.064 | 0.625", "0.50 | 1.35 | 0.253 | 0.289", "0.75 | 2.02 | 0.557 | 0.075", "1.00 | 2.69 | (0.875) | 0.000", "1.34 | 3.62 | (1.070) | 0.160", "1.66 | 4.46 | – | 0.625", "1.96 | 5.28 | – | 1.427", "2.26 | 6.09 | – | 2.632"]}, "host_crystal": {"primitive_cell_Å": ["5.1534 0.0000 -0.0098", "0.0000 5.2249 0.0000", "-0.8617 0.0000 5.2606"], "supercell_matrix": [[-1, -2, -1], [1, -2, 1], [-2, 1, 1]], "nearest_image_Å": 12.5, "means_over_directions_in_r²SCAN": {"optical_permittivity": 4.86, "static_permittivity": 20.1, "mean_longitudinal_optical_phonon_meV": 87}, "masses_of_one_band_and_valley_in_HSE06": {"electron": {"density_of_states": 3.1, "harmonic_mean": 1.4}, "hole": {"density_of_states": 3.3, "harmonic_mean": 2.6}}}, "notes_on_the_results": {"notes_with_values_in_HSE06_unless_they_name_another_method": ["The search for starts, in HSE06 or r²SCAN, met a state a little under its own lowest Ni_Zr(0), at this charge or another, in which the host had rearranged further or another defect had formed. That state wasn't taken as a start.", "In r²SCAN the search's lowest Ni_Zr(0) had a net spin of 0 μB, but that method's values here are at HSE06's spin.", "At the other charge's structure Ni_Zr(-1) has a lower electronic state than the one whose values are given: by 0.14 eV in HISS (net spin 3 μB).", "In DD-r²SCAN and r²SCAN Ni_Zr(-1) changes its electronic state on the way to the conduction band, probably as its remaining hole hops to the carrier's atom. Its curve is extended from before that change."]}, "run_times": ["HSE06 relaxation and search for lower electronic states in our DFT code, 3 runs (144 atoms): 43 to 51 s each on one H100.", "HSE06 in our DFT code: both charges' relaxations, the points of both curves, and the searches for lower electronic states (144 atoms): 403 s on one H100.", "HSE06 relaxation of the perfect supercell, and band edges in the primitive cell, in our DFT code (144 atoms): 16 s on one H200.", "HSE06 electron–phonon couplings with the band edges in our DFT code (144 atoms): 199 s on one H100.", "DD-r²SCAN in our DFT code: both charges' relaxations, the points of both curves, and the searches for lower electronic states (144 atoms): 485 s on one H100.", "DD-r²SCAN relaxation of the perfect supercell, and band edges in the primitive cell, in our DFT code (144 atoms): 24 s on one H200.", "HISS in our DFT code: both charges' relaxations, the points of both curves, and the searches for lower electronic states (144 atoms): 337 s on one H100.", "HISS relaxation of the perfect supercell, and band edges in the primitive cell, in our DFT code (144 atoms): 33 s on one H200.", "r²SCAN in our DFT code: both charges' relaxations, the points of both curves, and the searches for lower electronic states (144 atoms): 1,678 s on 32 vCPUs (AMD EPYC 9755).", "r²SCAN relaxation of the perfect supercell, and band edges in the primitive cell, in our DFT code (144 atoms): 12 s on 32 vCPUs (AMD EPYC)."]}